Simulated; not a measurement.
{"formula": "AuSn4Se2S", "space_group": "P2/m", "property": "relaxed structure and formation energy", "method": {"name": "r²SCAN+rVV10", "program": "dft"}, "notes": ["A learned potential took the relaxation's first steps, and DFT finished it. No distortion of lower symmetry was looked for, except any that an order of spins or orbitals brings, so the crystal may be unstable against one.", "The values with spin–orbit coupling rest on a further run, with no atom moved. All the others leave it out.", "The hull is built from a list of measured and predicted phases of these elements, in the same method. Most of those were relaxed by a learned potential and then loosely by DFT, which in a few left the potential's cell as it was.", "In our tests the cohesive energies of 22 transition metals missed by 0.4 eV per atom on average, and a compound carries its elements' errors in proportion.", "The states at the Fermi level are averaged over about 0.1 eV.", "A label such as Sn1 counts that element's sites, in the structure's order.", "The formation energy is relative to fcc Au, grey Sn, trigonal Se and orthorhombic S₈.", "Our list of phases has no other structure of this formula, so none was compared."], "structure": {"cell": {"a": 7.141, "b": 3.993, "c": 7.195, "beta": 107.92}, "sites": [["Au", "1a", 0, 0, 0], ["Sn", "2m", 0.234, 0, 0.7513], ["Sn", "2n", 0.2311, 0.5, 0.2411], ["Se", "1e", 0.5, 0.5, 0], ["Se", "1g", 0.5, 0, 0.5], ["S", "1f", 0, 0.5, 0.5]], "relaxed_in": "r²SCAN+rVV10", "before_relaxation": {"source": "a calculated one from the Alexandria database", "space_group": "P2/m", "cell": {"a": 7.211, "b": 4.101, "c": 7.307, "beta": 108.8}, "sites": [["Au", "1a", 0, 0, 0], ["Sn", "2m", 0.236, 0, 0.749], ["Sn", "2n", 0.2311, 0.5, 0.2431], ["Se", "1e", 0.5, 0.5, 0], ["Se", "1g", 0.5, 0, 0.5], ["S", "1f", 0, 0.5, 0.5]]}}, "values": {"formation_energy_eV_per_atom": -0.326, "energy_above_hull_meV_per_atom": 77, "cohesive_energy_eV_per_atom": 3.6, "band_gap_eV": 0.0, "states_at_fermi_level_per_eV_per_atom": 0.3, "unenhanced_sommerfeld_coefficient_mJ_per_K2_per_mol_of_atoms": 0.71, "density_g_per_cm3": 7.33, "volume_Å3_per_atom": 24.4, "magnetic_order": "none", "formation_energy_with_spin_orbit_eV_per_atom": -0.323, "band_gap_with_spin_orbit_eV": 0.0, "states_at_fermi_level_with_spin_orbit_per_eV_per_atom": 0.29, "dimensions_of_bonding": 3, "is_polar": false, "nearest_neighbours_Å": {"Au–Sn": 2.8, "Sn–S": 2.84, "Sn–Se": 2.95}, "neighbours": {"Au": "6 Sn (2 at 2.80 and 4 at 2.82 Å) [octahedron]", "Sn1": "1 Au at 2.80 Å, 2 S at 2.86 Å and 3 Se (2 at 2.95 and 1 at 3.00 Å)", "Sn2": "2 Au at 2.82 Å, 1 S at 2.84 Å and 3 Se (1 at 2.96 and 2 at 2.99 Å) [SnSSe₃, with angles of 84, 88, 89 and 175°]", "Se1": "6 Sn (4 at 2.95 and 2 at 2.96 Å)", "Se2": "6 Sn (4 at 2.99 and 2 at 3.00 Å)", "S": "6 Sn (2 at 2.84 and 4 at 2.86 Å)"}, "shortest_distances_of_other_pairs_Å": {"Sn–Sn": 3.89, "Au–Au": 3.99}, "lowest_mixture_of_other_formulas": [{"formula": "SnSe", "space_group": "Pnma", "share_of_atoms": 0.5, "formation_energy_eV_per_atom": -0.478, "structure_is_from": "the Materials Project"}, {"formula": "AuSn", "space_group": "P6_3/mmc", "share_of_atoms": 0.25, "formation_energy_eV_per_atom": -0.135, "structure_is_from": "the Materials Project"}, {"formula": "SnS", "space_group": "Pnma", "share_of_atoms": 0.25, "formation_energy_eV_per_atom": -0.522, "structure_is_from": "the Materials Project"}], "energy_above_that_mixture_meV_per_atom": 77}, "notes_on_the_results": {"notes": ["Through its 3 Se and 2 S, Sn1 shares edges with 8 Sn, and corners with 9 Sn (Sn–S/Se–Sn 86 to 180°). Through its 3 Se and 1 S, Sn2 shares edges with 5 Sn, and corners with 10 Sn (Sn–S/Se–Sn 84 to 180°). That count leaves out Au.", "No moments survive from a start with parallel spins."], "on_the_method": {"known_error": "On compounds with a large volume per atom in our tests, it missed measured formation enthalpies by 0.06 eV per atom and volumes by 1.7% on average. Its competing phases and elements may have used any of our builds. Put on one zero, their energies agreed within 0.13 meV per atom in nine of ten, but about one magnetic run in fifty ended in another state."}}, "run_times": {"relaxation_and_ground_state": ["The learned potential PET-MAD, first guess at the structure, which DFT may not use (8 atoms): 11 s on 4 vCPUs (AMD EPYC).", "r²SCAN+rVV10 single point, 2 runs (8 atoms): 7 s (54 k-points, spin-polarised) and 14 s (168 k-points, light settings) on 4 vCPUs (AMD EPYC).", "r²SCAN+rVV10 single point, 2 runs (8 atoms): 8 s (168 k-points, spin-polarised, light settings) and 12 s (420 k-points) on 16 vCPUs (AMD EPYC).", "r²SCAN+rVV10 relaxation, 2 runs (8 atoms): 12 s (200 k-points, 6 steps) and 18 s (420 k-points, 5 steps) on 16 vCPUs (AMD EPYC).", "r²SCAN+rVV10 single point with band energies (8 atoms, 240 k-points, bands at 327 k-points): 12 s on 16 vCPUs (AMD EPYC).", "r²SCAN+rVV10 single point with density of states (8 atoms, 96 k-points, 768-point k-mesh for the density of states): 12 s on 16 vCPUs (AMD EPYC).", "r²SCAN+rVV10+SOC single point with density of states (8 atoms, 96 k-points, 768-point k-mesh for the density of states): 45 s on 16 vCPUs (AMD EPYC).", "Together these used 34 vCPU-minutes."]}}